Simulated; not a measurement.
{"formula": "AlNbO4", "space_group": "C2/m", "property": "elastic stiffness", "method": {"name": "r²SCAN, from the stresses under strains of about 1% with the atoms relaxed, at 0 K", "program": "dft", "known_error": "In our tests of r²SCAN on semiconductors and insulators without moments, the bulk modulus was typically 6% from the measured one (167 crystals), and the shear modulus 4%, mostly too high (57)."}, "notes": ["The constants are the independent ones, in Voigt's notation, with x along a and y in the plane of a and b.", "The first three moduli are a polycrystal's, as Hill's means of Reuss's and Voigt's bounds, and they give the sound speeds and the Debye temperature. The hydrostatic bulk modulus is a single crystal's, in the limit of zero pressure. The minimum conductivity is Cahill's estimate of what vibrations alone would carry in the same solid fully disordered, at high temperature, and isn't the crystal's.", "An elastically stable crystal can still have unstable vibrations.", "The remaining notes are on the crystal's structure and ground state.", "A crystal with this formula and space group has been made, but this one began from another, predicted structure, and needn't have the same arrangement of atoms.", "In a wide-gap oxide of Ti, V, Nb, Ta, Mo or W, the gap in r²SCAN is typically 0 to 15% below the measured edge of absorption, by our tests."], "caution": "The crystal's structure or ground state is in some doubt; see the notes after the results.", "structure": {"cell": {"a": 12.052, "b": 3.76, "c": 13.015, "beta": 106.65}, "sites": [["Al", "4i", 0.0946, 0, 0.3439], ["Al", "4i", 0.195, 0, 0.1537], ["Nb", "4i", 0.1074, 0, 0.8655], ["Nb", "4i", 0.1979, 0, 0.6347], ["O", "4i", 0.0573, 0, 0.188], ["O", "4i", 0.0621, 0, 0.683], ["O", "4i", 0.1332, 0, 0.0086], ["O", "4i", 0.1379, 0, 0.4924], ["O", "4i", 0.258, 0, 0.3223], ["O", "4i", 0.269, 0, 0.8289], ["O", "4i", 0.3522, 0, 0.1469], ["O", "4i", 0.3693, 0, 0.6525]], "relaxed_in": "r²SCAN", "starting_structure": "a calculated one from the Materials Project"}, "values": {"bulk_modulus_GPa": 193, "shear_modulus_GPa": 73.8, "young_modulus_GPa": 196, "poisson_ratio": 0.33, "elastically_stable": true, "elastic_constants_GPa": {"C11": 304, "C12": 136, "C13": 133, "C22": 327, "C23": 120, "C33": 327, "C44": 62.6, "C55": 66.8, "C66": 59.7, "C15": 2.6, "C25": -4.9, "C35": 1.9, "C46": -8.2}, "density_g_per_cm3": 4.32, "hydrostatic_bulk_modulus_GPa": 193, "bulk_modulus_bounds_GPa": [193, 193], "shear_modulus_bounds_GPa": [71.9, 75.8], "universal_anisotropy_index": 0.27, "bulk_over_shear_modulus": 2.61, "young_moduli_along_x_y_z_GPa": [223, 252, 255], "linear_compressibilities_along_x_y_z_per_TPa": [1.79, 1.69, 1.71], "longitudinal_sound_speed_km_per_s": 8.21, "transverse_sound_speed_km_per_s": 4.13, "mean_sound_speed_km_per_s": 4.63, "debye_temperature_K": 607, "minimum_lattice_thermal_conductivity_W_per_m_K": 1.8}, "ground_state": {"method": "r²SCAN", "program": "dft", "energy_above_hull_meV_per_atom": 39, "magnetic_order": "none"}, "notes_on_the_results": {"notes": ["The remaining notes are on the crystal's structure and ground state.", "The crystal lies 39 meV per atom above another structure of this formula, one from the Materials Project in space group C2/m too but with its atoms arranged differently."]}, "run_times": {"this_property": ["r²SCAN relaxation in a fixed cell for the elastic constants, 9 runs (24 atoms, 80 k-points): from 12 s (6 steps) to 29 s (5 steps) on 16 vCPUs (AMD EPYC), summing to 3.3 min."]}}